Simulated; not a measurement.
{"formula": "WFe4Ni", "space_group": "F-43m", "property": "orbital make-up of the electronic states", "method": {"name": "r²SCAN, with Löwdin's projections of the states", "program": "our DFT code", "known_error": "In our tests on 61 crystals, our DFT code and VASP agreed within 0.05 eV on a centre and 1 point on a share nine times in ten, but another choice of orbitals often changes a share by 10 to 60% of itself, and typically moves a centre by 0.1 eV, or by 0.3 for an early metal's d and 0.7 for a metal's p."}, "notes": ["Our DFT code projects the states on free atoms' orbitals, made orthogonal by Löwdin's method, and our own script averages over energy, so counts and shares are approximate.", "A shell's centre is the mean energy of the middle 80% of its filled states, over all its element's atoms, and its marks are the means around their 10% and 90% points. Its count includes its share of the bonds, so a formally empty shell has one too.", "Energies are from the Fermi level, and states are counted down to −12 eV, or −17 for W 5d. A shell may have gaps between its marks, so its centre is a mean and needn't be a level. Weight in a distant band can pull a mark far out, and the centre too.", "Densities of states are of both spins, and are converged to about 5%, except beside narrow peaks and in dips. Those at the Fermi level are averaged over about 0.1 eV, so beside a steep edge they take in its tail.", "The rest of the states lies in shells that aren't named, such as most elements' outer s, or in no orbital, as between the atoms. Most metals' empty p shells aren't projected on, so their neighbours' counts and shares take in part of that weight.", "These states are calculated without spin–orbit coupling, which would split W 5d.", "The remaining notes are on the crystal's structure and ground state.", "r²SCAN puts the magnetic metals Cr, Fe and Co too low in energy beside many of their compounds, so one that has been made can seem unstable, most of all where that element is among its competing phases.", "The magnetic orders were compared without spin–orbit coupling, which is strong on W, and can change which is lowest.", "r²SCAN can give a metal moments that are too large, or that the real one lacks, and can choose the wrong order."], "values": {"filled_shells": {"W 5d": {"electrons_per_atom": 5.1, "centre_eV": -2.99, "lower_mark_eV": -5.1, "upper_mark_eV": -0.7}, "Fe 3d": {"electrons_per_atom": 6.8, "centre_eV": -2.66, "lower_mark_eV": -4.8, "upper_mark_eV": -0.8}, "Ni 3d": {"electrons_per_atom": 8.8, "centre_eV": -1.87, "lower_mark_eV": -3.6, "upper_mark_eV": -0.6}}, "states_at_the_fermi_level_per_eV_per_atom": 0.87, "mean_states_per_eV_per_atom_in_ranges_from_the_fermi_level": {"−1.5 to 0 eV": 1.19, "−0.3 to 0 eV": 0.97, "0 to 0.3 eV": 0.73, "0 to 1.5 eV": 0.81}, "shares_at_the_fermi_level_percent": {"Fe 3d": 62, "Ni 3d": 18, "W 5d": 12, "the rest": 8}, "states_at_the_fermi_level_per_eV_per_atom_of_its_element": {"W 5d": 0.64, "Fe 3d": 0.81, "Ni 3d": 0.93}}, "structure": {"cell": {"a": 6.592}, "sites": [["W", "4a", 0, 0, 0], ["Fe", "16e", 0.6251, 0.6251, 0.6251], ["Ni", "4c", 0.25, 0.25, 0.25]], "relaxed_in": "r²SCAN", "starting_structure": "a calculated one from the Alexandria database"}, "ground_state": {"method": "r²SCAN", "program": "our DFT code", "energy_above_hull_meV_per_atom": 248, "magnetic_order": "ferrimagnetic"}, "notes_on_the_results": {"notes": ["Within 1.5 eV of the Fermi level the density of states, per eV and atom and averaged over about 0.1 eV, is highest (2.37) at the lower end of that range. Within 1.5 eV of the Fermi level it is lowest (0.46) at +0.50 eV."]}, "run_times": {"this_property": ["Our DFT code, r²SCAN single point with density of states (6 atoms, 9×9×9 k-mesh, 17×17×17 k-mesh for the density of states, spin-polarised): 66 s on 4 vCPUs (AMD EPYC)."]}}